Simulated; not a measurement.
{"formula": "Na2Ba2UO2S4", "space_group": "P-1", "property": "point defect", "of": {"defect": "O on S's site", "site": ["S", "2i", 0.1016, 0.1988, 0.6177]}, "method": {"name": "HSE06 supercell at one k-point, with the atoms held where r²SCAN left them after a search in PBEsol, and corrected for its size", "program": "VASP 6.6.1, with our DFT code for the band gap and the permittivities, and pydefect 0.10.1 for the correction", "known_error": "This sort of defect wasn't checked systematically, but donors' levels deeper than 0.1 eV were 0.3 eV from measured ones on average, and anion vacancies' 0.5 eV; it binds localised holes less deeply than our study in r²SCAN, by up to 2 eV in the widest gaps."}, "notes": ["An electron that might trap itself beside it wasn't sought.", "The remaining notes are on the crystal's structure and ground state.", "The gap in r²SCAN is typically 20 to 30% too narrow, by our tests."], "caution": "Some of these results are doubtful; see the notes after them.", "structure": {"cell": {"a": 6.394, "b": 6.744, "c": 6.793, "alpha": 81.21, "beta": 67.13, "gamma": 72.77}, "sites": [["Na", "2i", 0.1291, 0.4063, 0.2104], ["Ba", "2i", 0.4187, 0.8095, 0.3247], ["U", "1a", 0, 0, 0], ["O", "2i", 0.2353, 0.0845, 0.0445], ["S", "2i", 0.1016, 0.1988, 0.6177], ["S", "2i", 0.319, 0.6576, 0.8196]], "relaxed_in": "r²SCAN", "starting_structure": "a measured one from the Crystallography Open Database"}, "values": {"stable_charges": null, "transition_levels": null}, "ground_state": {"method": "r²SCAN", "program": "our DFT code", "energy_above_hull_meV_per_atom": 0, "magnetic_order": "none"}, "notes_on_the_results": {"notes": ["Charges from +2 to −2 were calculated, in a supercell of 55 atoms whose images lie 10.6 Å apart. There, at one mean-value k-point, away from Γ, VASP relaxed 17 defect structures with PBEsol, and then, with r²SCAN, the best at each charge that the defect held. A relaxation stops, often at its first step in the second functional, once it is predicted to gain under 4 meV more in the first or 8 meV in the second, and that gain is counted. One that runs out of steps may have up to 50 meV left. The size correction (after Kumagai and Oba) uses a static permittivity of 10.6 to 15.3 by axis. Of two sites it is on the one that is lowest at a charge of 0, by 0.16 eV in PBEsol. Its other charges were started only there, and on another site its levels may differ.", "VASP then ran HSE06 on three of the defect's structures and on the perfect cell, with the atoms held. Those are the states that were stable in r²SCAN or might become so, and the hybrid hasn't tested any other charge. The valence-band top is the perfect cell's highest level, moved by r²SCAN's step from its k-point to the true top, and the gap of 2.6 eV is HSE06's by our DFT code. These values leave out spin–orbit coupling, which narrows the ground state's gap by 0.07 eV.", "Its levels in HSE06 aren't settled, since the study in r²SCAN, with self-interaction taken out, traps a hole on it, and the hybrid binds it less than that study does, and by under 0.6 eV if at all, on a structure from that study.", "Counting from the valence-band top, the study from r²SCAN's energies, in the same gap, has (+1/0) at 0.51 eV. That study's energy at a charge of +1 isn't plain r²SCAN's, whose self-interaction tends to spread a carrier. The trapped hole's energy is taken from its orbital, as calculated in the same structure without that carrier.", "These further numbers aren't settled. By HSE06's own states, at +1 and 0, (+1/0) lies 0.30 eV above the valence-band top."]}, "run_times": {"this_property": ["Our DFT code, r²SCAN single point (11 atoms, 36 k-points): 7 s on 4 vCPUs (AMD EPYC).", "Our DFT code, HSE06 single point with band energies (11 atoms, 75 k-points, bands at 4 k-points): 3.0 min on 32 vCPUs (AMD EPYC).", "Our DFT code, r²SCAN single point with band energies (11 atoms, 80 k-points, bands at 4 k-points): 20 s on 4 vCPUs (AMD EPYC).", "Our DFT code, r²SCAN DFPT Γ-point phonons, permittivity and Born charges with their ground state (11 atoms, 120 k-points, 288-point k-mesh for the field's response in a reduced basis, 8×8×8 k-mesh for the sum of the electric susceptibility): 7.3 min on 16 vCPUs (AMD EPYC).", "pydefect, finite-size charge corrections, 24 runs: 2 to 4 s each on 4 vCPUs, summing to 55 s.", "Its runs, timed or not, include those on the perfect crystal, and the semilocal search for the defect's structures."]}}